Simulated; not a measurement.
{"formula": "Ni5Pt7", "space_group": "Pmmm", "property": "magnetic ground state among collinear orders", "method": {"name": "r²SCAN", "program": "dft", "known_error": "On metals of V to Ni other than oxides and halides in our tests, it told rightly whether a magnet has a net moment or is an antiferromagnet in 82 of 96, made strong magnets' net moments 14% too large on average, and gave moments to 13 of 22 that have no magnetic order. Its competing phases and elements may have used any of our builds. Put on one zero, their energies agreed within 0.13 meV per atom in nine of ten, but about one magnetic run in fifty ended in another state."}, "notes": ["The moments are spins alone, and a site's is that within a sphere whose radius is about 0.4 of its atom's shortest bond.", "A label such as Ni1 counts that element's sites, in the structure's order.", "The values with spin–orbit coupling rest on a further run, with no atom moved and the spins started along c. All the others leave it out.", "Moments that are too large can reverse the polarisation's sign, as they do in iron.", "In our tests r²SCAN made most magnetic metals' net moments too large, a few by over half. A weak moment can be several times too large, and even a large one may not be real."], "caution": "Some of these results are doubtful; see the notes after them.", "values": {"magnetic_order": "ferromagnetic", "kind_of_order_is_decided_in_this_method": true, "net_moment_μB_per_formula_unit": 6.35, "magnetisation_T": 0.45, "site_moments_μB": {"Ni1": 1.11, "Ni2": 0.91, "Ni3": 1.04, "Pt1": 0.21, "Pt2": 0.24, "Pt3": 0.27}, "spin_polarisation_at_fermi_level_percent": -43, "with_spin_orbit": {"sizes_of_spin_moments_μB": {"Ni": {"from": 0.89, "to": 1.07}, "Pt": 0.24}, "net_spin_moment_μB_per_formula_unit": 6.15}, "without_it_on_the_same_k_points": {"sizes_of_spin_moments_μB": {"Ni": {"from": 0.91, "to": 1.11}, "Pt": 0.25}, "net_spin_moment_μB_per_formula_unit": 6.32}, "list_of_orders": [{"order": "parallel spins", "energy_meV_per_magnetic_atom": 0}, {"order": "spins opposed in none of the Ni3–Ni3 pairs at 2.38 Å, none of the Ni2–Ni3 pairs at 2.57 Å, all of the Ni2–Ni2 pairs at 3.93 Å and half of the Ni1–Ni2 pairs at 4.66 Å", "energy_meV_per_magnetic_atom": 36}, {"order": "spins opposed in none of the Ni3–Ni3 pairs at 2.38 Å, none of the Ni2–Ni3 pairs at 2.57 Å, none of the Ni2–Ni2 pairs at 3.93 Å and all of the Ni1–Ni2 pairs at 4.66 Å", "energy_meV_per_magnetic_atom": 38}, {"order": "spins opposed in all of the Ni3–Ni3 pairs at 2.38 Å, half of the Ni2–Ni3 pairs at 2.57 Å, all of the Ni2–Ni2 pairs at 3.93 Å and half of the Ni1–Ni2 pairs at 4.66 Å", "energy_meV_per_magnetic_atom": 62}]}, "structure": {"cell": {"a": 2.713, "b": 7.573, "c": 8}, "sites": [["Ni", "1a", 0, 0, 0], ["Ni", "2p", 0.5, 0.2592, 0.5], ["Ni", "2r", 0, 0.5, 0.3511], ["Pt", "1e", 0, 0.5, 0], ["Pt", "2q", 0, 0, 0.3355], ["Pt", "4v", 0.5, 0.2555, 0.1761]], "relaxed_in": "r²SCAN", "starting_structure": "a calculated one from the Alexandria database"}, "ground_state": {"method": "r²SCAN", "program": "dft", "energy_above_hull_meV_per_atom": 78}, "notes_on_the_results": {"notes": ["By their coarse meshes of k-points, the list's energies can be several meV off.", "The polarisation is averaged over about 0.1 eV, and is negative since it favours the minority spin.", "Another structure of this formula, one from Alexandria in space group C2/m, lies 32 meV per atom below the crystal.", "This is the lowest state found from 31 collinear starts. The list's distances and energies, per Ni, are from rougher runs with fewer k-points, on the structure relaxed from parallel spins. With the two compared states relaxed and with the full k-points, the best other state lies 35 meV per Ni higher. The list leaves out further states, from +54 up."]}}